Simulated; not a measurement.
{"series": "desorption of a radical, as the face changes (reaction: CH₃* → CH₃(g); crystal: GaP; cover of the other sites: none; other atom's group: nothing; at a surface Ga atom)", "what_changes": "the face", "about": "These values are gathered from the members' own records, and the series may have further members that aren't given here. A pair of members is compared in the methods that have both. The methods disagree on it if two put it in opposite orders, each by more than any stated margin, and it's otherwise too close to tell if one is within that margin. Signs are counted likewise. A percentage is null where the mean size is within the margin. Agreement between methods doesn't show that they're right.", "quantities": [{"quantity": "the desorption energy, in eV", "methods_and_checks": ["Plane-wave PAW DFT on slabs in the DFT code, with no zero-point terms. A learned potential proposed the structures, r²SCAN+rVV10 converged them, and any other method is a single point on those. Too few measurements were found to check this sort of step. Against the measured barrier to methyl's desorption from GaAs(001), whose face and coverage needn't be ours, r²SCAN+rVV10 was 0.37 eV too low (19% of its size). On the same structures the error was 0.26 eV (13%) in HSE06-D3(BJ), 0.36 eV (18%) in rev-vdW-DF2, 0.74 eV (38%) in RPBE. RPBE has no dispersion term, so can put a state that dispersion binds, as it does a large adsorbed molecule, far too high. The methods' agreement is therefore also counted without it."], "members": [{"member": "(001)-2×4 with mixed dimers", "r²SCAN+rVV10": 1.36, "HSE06-D3(BJ)": 1.39, "rev-vdW-DF2": 1.44, "RPBE": 1.15}, {"member": "(110)", "r²SCAN+rVV10": 1.27, "HSE06-D3(BJ)": 1.33, "rev-vdW-DF2": 1.34, "RPBE": 0.91}], "agreement": {"margin": 0.03, "all methods but RPBE": {"on_each_member's_sign": {"agree": 2, "disagree": 0}, "on_each_pair's_order": {"agree": 1, "disagree": 0}}, "all methods": {"on_each_member's_sign": {"agree": 2, "disagree": 0}, "on_each_pair's_order": {"agree": 1, "disagree": 0}}, "HSE06-D3(BJ) against r²SCAN+rVV10": {"on_each_member's_sign": {"agree": 2, "disagree": 0}, "on_each_pair's_order": {"agree": 1, "disagree": 0}, "mean_difference": 0.045, "mean_absolute_difference_as_percent_of_the_mean_size": 3.4, "mean_absolute_difference_in_changes_between_members_as_percent_of_their_mean_size": 33.3}, "rev-vdW-DF2 against r²SCAN+rVV10": {"on_each_member's_sign": {"agree": 2, "disagree": 0}, "on_each_pair's_order": {"agree": 1, "disagree": 0}, "mean_difference": 0.075, "mean_absolute_difference_as_percent_of_the_mean_size": 5.7, "mean_absolute_difference_in_changes_between_members_as_percent_of_their_mean_size": 11.1}, "RPBE against r²SCAN+rVV10": {"on_each_member's_sign": {"agree": 2, "disagree": 0}, "on_each_pair's_order": {"agree": 1, "disagree": 0}, "mean_difference": -0.285, "mean_absolute_difference_as_percent_of_the_mean_size": 21.7, "mean_absolute_difference_in_changes_between_members_as_percent_of_their_mean_size": 166.7}}}]}